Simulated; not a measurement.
{"formula": "C4H6AgN3", "space_group": "I-42d", "property": "infrared spectrum", "method": {"name": "r²SCAN+rVV10, from the harmonic vibrations at Γ and the Born charges, with the response to a field in r²SCAN", "program": "dft", "known_error": "In our tests of r²SCAN on 200 measured infrared and Raman lines of 41 crystals, half of the frequencies were within 1.6% and nine in ten within 7%, soft ones worst, but no intensity was compared with a measurement."}, "notes": ["By symmetry, the optical modes are 20A1 + 20B1, seen in Raman spectra alone; 21B2 + 41E, seen in both Raman and infrared spectra; and 22A2, seen in neither.", "Only a few kinds of bond are examined in naming a mode's motion, so it may also stretch others.", "The lines are at their harmonic, transverse frequencies. Stability away from Γ wasn't calculated. Intensities are areas, averaged over directions and for a mole of the formula as it's written. A relative one has the largest as 100, and is null where symmetry forbids the line. Brackets give the direction of the field that is absorbed. Only the main shares of the kinetic energy are given.", "Harmonic stretches of bonds to H lie several per cent above the real ones.", "The remaining notes are on the crystal's structure and ground state.", "The gap in r²SCAN+rVV10 is typically 20 to 30% too narrow, by our tests."], "caution": "Some of these results are doubtful; see the notes after them.", "structure": {"cell": {"a": 14.864, "c": 4.901}, "sites": [["Ag", "8d", 0.1836, 0.25, 0.125], ["C", "16e", 0.0027, 0.639, 0.5018], ["C", "16e", 0.0325, 0.7025, 0.2869], ["N", "8d", 0.0233, 0.25, 0.125], ["N", "16e", 0.1183, 0.7194, 0.2301], ["H", "16e", 0.0483, 0.17, 0.6186], ["H", "16e", 0.0278, 0.0789, 0.8372], ["H", "16e", 0.0597, 0.619, 0.6281]], "relaxed_in": "r²SCAN+rVV10", "starting_structure": "a measured one from the Crystallography Open Database"}, "values": {"infrared_active_lines": 62, "strongest_line_cm-1": 1420, "its_intensity_km_per_mol": 268, "total_intensity_km_per_mol": 965, "highest_polar_longitudinal_frequency_cm-1": 3128, "lines": [{"frequency_cm-1": 14, "symmetry": "A2", "relative_intensity": null, "raman_active": false, "kinetic_energy": "Ag 72%, N 15%"}, {"frequency_cm-1": 24, "symmetry": "E (⊥ c)", "relative_intensity": 0, "raman_active": true, "kinetic_energy": "C 40%, H 25%, N 23%", "motion": "shifts C₄H₆N₃ groups"}, {"frequency_cm-1": 31, "symmetry": "B2 (∥ c)", "relative_intensity": 0, "raman_active": true, "kinetic_energy": "C 51%, N 27%, H 17%", "motion": "shifts C₄H₆N₃ groups"}, {"frequency_cm-1": 65, "symmetry": "A1", "relative_intensity": null, "raman_active": true, "kinetic_energy": "Ag 91%"}, {"frequency_cm-1": 67, "symmetry": "E (⊥ c)", "relative_intensity": 0, "raman_active": true, "kinetic_energy": "Ag 88%"}, {"frequency_cm-1": 71, "symmetry": "B1", "relative_intensity": null, "raman_active": true, "kinetic_energy": "H 61%, C 34%"}, {"frequency_cm-1": 71, "symmetry": "A2", "relative_intensity": null, "raman_active": false, "kinetic_energy": "C 50%, N 33%", "motion": "shifts C₄H₆N₃ groups"}, {"frequency_cm-1": 73, "symmetry": "E (⊥ c)", "relative_intensity": 4, "raman_active": true, "kinetic_energy": "Ag 53%, H 21%, C 16%"}, {"frequency_cm-1": 74, "symmetry": "B2 (∥ c)", "relative_intensity": 0, "raman_active": true, "kinetic_energy": "Ag 46%, C 31%"}, {"frequency_cm-1": 86, "symmetry": "A2", "relative_intensity": null, "raman_active": false, "kinetic_energy": "Ag 35%, C 31%, N 30%", "motion": "shifts C₄H₆N₃ groups"}, {"frequency_cm-1": 87, "symmetry": "B1", "relative_intensity": null, "raman_active": true, "kinetic_energy": "Ag 98%"}, {"frequency_cm-1": 92, "symmetry": "E (⊥ c)", "relative_intensity": 0, "raman_active": true, "kinetic_energy": "H 48%, C 27%, Ag 18%"}, {"frequency_cm-1": 98, "symmetry": "B2 (∥ c)", "relative_intensity": 0, "raman_active": true, "kinetic_energy": "N 53%, C 19%, H 19%"}, {"frequency_cm-1": 109, "symmetry": "A1", "relative_intensity": null, "raman_active": true, "kinetic_energy": "H 61%, C 31%"}, {"frequency_cm-1": 112, "symmetry": "E (⊥ c)", "relative_intensity": 0, "raman_active": true, "kinetic_energy": "C 49%, N 30%", "motion": "shifts C₄H₆N₃ groups"}, {"frequency_cm-1": 114, "symmetry": "A2", "relative_intensity": null, "raman_active": false, "kinetic_energy": "N 53%, H 24%, C 21%"}, {"frequency_cm-1": 115, "symmetry": "E (⊥ c)", "relative_intensity": 0, "raman_active": true, "kinetic_energy": "H 67%", "motion": "bends C₄H₆N₃ groups"}, {"frequency_cm-1": 122, "symmetry": "B2 (∥ c)", "relative_intensity": 3, "raman_active": true, "kinetic_energy": "N 47%, H 37%", "motion": "turns C₄H₆N₃ groups"}, {"frequency_cm-1": 126, "symmetry": "E (⊥ c)", "relative_intensity": 0, "raman_active": true, "kinetic_energy": "N 69%", "motion": "turns C₄H₆N₃ groups"}, {"frequency_cm-1": 143, "symmetry": "A2", "relative_intensity": null, "raman_active": false, "kinetic_energy": "C 36%, N 28%, Ag 23%", "motion": "turns C₄H₆N₃ groups"}, {"frequency_cm-1": 145, "symmetry": "E (⊥ c)", "relative_intensity": 4, "raman_active": true, "kinetic_energy": "C 36%, N 34%, H 26%", "motion": "turns C₄H₆N₃ groups"}, {"frequency_cm-1": 153, "symmetry": "A2", "relative_intensity": null, "raman_active": false, "kinetic_energy": "H 71%, N 20%", "motion": "bends C₄H₆N₃ groups"}, {"frequency_cm-1": 165, "symmetry": "B2 (∥ c)", "relative_intensity": 0, "raman_active": true, "kinetic_energy": "H 43%, C 32%, N 16%"}, {"frequency_cm-1": 181, "symmetry": "A1", "relative_intensity": null, "raman_active": true, "kinetic_energy": "C 56%, N 21%, H 18%", "motion": "shifts C₄H₆N₃ groups"}, {"frequency_cm-1": 186, "symmetry": "B1", "relative_intensity": null, "raman_active": true, "kinetic_energy": "C 51%, H 43%"}, {"frequency_cm-1": 196, "symmetry": "B2 (∥ c)", "relative_intensity": 2, "raman_active": true, "kinetic_energy": "Ag 65%, C 18%"}, {"frequency_cm-1": 198, "symmetry": "E (⊥ c)", "relative_intensity": 0, "raman_active": true, "kinetic_energy": "C 48%, H 45%", "motion": "turns C₄H₆N₃ groups"}, {"frequency_cm-1": 205, "symmetry": "A2", "relative_intensity": null, "raman_active": false, "kinetic_energy": "Ag 59%, C 21%, N 17%"}, {"frequency_cm-1": 213, "symmetry": "B1", "relative_intensity": null, "raman_active": true, "kinetic_energy": "C 50%, H 34%, N 16%", "motion": "shifts C₄H₆N₃ groups"}, {"frequency_cm-1": 219, "symmetry": "A1", "relative_intensity": null, "raman_active": true, "kinetic_energy": "H 53%, C 42%"}, {"frequency_cm-1": 228, "symmetry": "E (⊥ c)", "relative_intensity": 0, "raman_active": true, "kinetic_energy": "C 47%, Ag 24%, H 22%"}, {"frequency_cm-1": 255, "symmetry": "B2 (∥ c)", "relative_intensity": 3, "raman_active": true, "kinetic_energy": "C 39%, H 30%, N 30%", "motion": "bends C₄H₆N₃ groups"}, {"frequency_cm-1": 263, "symmetry": "E (⊥ c)", "relative_intensity": 3, "raman_active": true, "kinetic_energy": "C 41%, H 30%, N 27%", "motion": "bends C₄H₆N₃ groups"}, {"frequency_cm-1": 277, "symmetry": "A2", "relative_intensity": null, "raman_active": false, "kinetic_energy": "C 41%, H 36%, N 23%", "motion": "bends C₄H₆N₃ groups"}, {"frequency_cm-1": 324, "symmetry": "A1", "relative_intensity": null, "raman_active": true, "kinetic_energy": "C 40%, N 33%, H 26%", "motion": "bends C₄H₆N₃ groups"}, {"frequency_cm-1": 338, "symmetry": "E (⊥ c)", "relative_intensity": 22, "raman_active": true, "kinetic_energy": "C 36%, N 34%, H 20%", "motion": "bends C₄H₆N₃ groups"}, {"frequency_cm-1": 340, "symmetry": "B1", "relative_intensity": null, "raman_active": true, "kinetic_energy": "C 39%, N 37%, H 23%", "motion": "bends C₄H₆N₃ groups"}, {"frequency_cm-1": 358, "symmetry": "B1", "relative_intensity": null, "raman_active": true, "kinetic_energy": "C 47%, N 34%, H 19%", "motion": "bends C₄H₆N₃ groups"}, {"frequency_cm-1": 363, "symmetry": "E (⊥ c)", "relative_intensity": 5, "raman_active": true, "kinetic_energy": "C 44%, N 35%, H 20%", "motion": "bends C₄H₆N₃ groups"}, {"frequency_cm-1": 365, "symmetry": "A1", "relative_intensity": null, "raman_active": true, "kinetic_energy": "C 46%, N 31%, H 22%", "motion": "bends C₄H₆N₃ groups"}, {"frequency_cm-1": 454, "symmetry": "B2 (∥ c)", "relative_intensity": 0, "raman_active": true, "kinetic_energy": "N 43%, C 31%, H 26%", "motion": "bends C₄H₆N₃ groups"}, {"frequency_cm-1": 458, "symmetry": "E (⊥ c)", "relative_intensity": 1, "raman_active": true, "kinetic_energy": "N 43%, C 31%, H 26%", "motion": "bends C₄H₆N₃ groups"}, {"frequency_cm-1": 460, "symmetry": "A2", "relative_intensity": null, "raman_active": false, "kinetic_energy": "N 43%, C 31%, H 26%", "motion": "bends C₄H₆N₃ groups"}, {"frequency_cm-1": 632, "symmetry": "B1", "relative_intensity": null, "raman_active": true, "kinetic_energy": "C 76%, H 18%", "motion": "bends C₄H₆N₃ groups"}, {"frequency_cm-1": 634, "symmetry": "E (⊥ c)", "relative_intensity": 3, "raman_active": true, "kinetic_energy": "C 76%, H 17%", "motion": "bends C₄H₆N₃ groups"}, {"frequency_cm-1": 640, "symmetry": "A1", "relative_intensity": null, "raman_active": true, "kinetic_energy": "C 77%, H 17%", "motion": "bends C₄H₆N₃ groups"}, {"frequency_cm-1": 694, "symmetry": "E (⊥ c)", "relative_intensity": 0, "raman_active": true, "kinetic_energy": "N 59%, C 33%", "motion": "bends C₄H₆N₃ groups"}, {"frequency_cm-1": 695, "symmetry": "B1", "relative_intensity": null, "raman_active": true, "kinetic_energy": "N 60%, C 32%", "motion": "bends C₄H₆N₃ groups"}, {"frequency_cm-1": 696, "symmetry": "A1", "relative_intensity": null, "raman_active": true, "kinetic_energy": "N 60%, C 33%", "motion": "bends C₄H₆N₃ groups"}, {"frequency_cm-1": 702, "symmetry": "E (⊥ c)", "relative_intensity": 0, "raman_active": true, "kinetic_energy": "C 46%, N 38%, H 16%", "motion": "bends C₄H₆N₃ groups"}, {"frequency_cm-1": 702, "symmetry": "B2 (∥ c)", "relative_intensity": 1, "raman_active": true, "kinetic_energy": "C 46%, N 38%, H 16%", "motion": "bends C₄H₆N₃ groups"}, {"frequency_cm-1": 703, "symmetry": "A2", "relative_intensity": null, "raman_active": false, "kinetic_energy": "C 46%, N 38%, H 16%", "motion": "bends C₄H₆N₃ groups"}, {"frequency_cm-1": 779, "symmetry": "E (⊥ c)", "relative_intensity": 1, "raman_active": true, "kinetic_energy": "C 47%, N 39%", "motion": "bends C₄H₆N₃ groups"}, {"frequency_cm-1": 779, "symmetry": "B2 (∥ c)", "relative_intensity": 2, "raman_active": true, "kinetic_energy": "C 47%, N 39%", "motion": "bends C₄H₆N₃ groups"}, {"frequency_cm-1": 785, "symmetry": "A2", "relative_intensity": null, "raman_active": false, "kinetic_energy": "C 47%, N 39%", "motion": "bends C₄H₆N₃ groups"}, {"frequency_cm-1": 981, "symmetry": "A1", "relative_intensity": null, "raman_active": true, "kinetic_energy": "H 65%, C 21%", "motion": "bends C₄H₆N₃ groups"}, {"frequency_cm-1": 983, "symmetry": "E (⊥ c)", "relative_intensity": 4, "raman_active": true, "kinetic_energy": "H 65%, C 22%", "motion": "bends C₄H₆N₃ groups"}, {"frequency_cm-1": 990, "symmetry": "B1", "relative_intensity": null, "raman_active": true, "kinetic_energy": "H 64%, C 22%", "motion": "bends C₄H₆N₃ groups"}, {"frequency_cm-1": 1022, "symmetry": "A2", "relative_intensity": null, "raman_active": false, "kinetic_energy": "H 60%, C 23%, N 17%", "motion": "bends C₄H₆N₃ groups"}, {"frequency_cm-1": 1023, "symmetry": "E (⊥ c)", "relative_intensity": 4, "raman_active": true, "kinetic_energy": "H 59%, C 24%, N 17%", "motion": "bends C₄H₆N₃ groups"}, {"frequency_cm-1": 1027, "symmetry": "B2 (∥ c)", "relative_intensity": 4, "raman_active": true, "kinetic_energy": "H 59%, C 24%, N 17%", "motion": "bends C₄H₆N₃ groups"}, {"frequency_cm-1": 1054, "symmetry": "B2 (∥ c)", "relative_intensity": 0, "raman_active": true, "kinetic_energy": "H 61%, C 37%", "motion": "bends C₄H₆N₃ groups"}, {"frequency_cm-1": 1054, "symmetry": "E (⊥ c)", "relative_intensity": 4, "raman_active": true, "kinetic_energy": "H 62%, C 37%", "motion": "bends C₄H₆N₃ groups"}, {"frequency_cm-1": 1055, "symmetry": "E (⊥ c)", "relative_intensity": 1, "raman_active": true, "kinetic_energy": "H 64%, C 34%", "motion": "bends C₄H₆N₃ groups"}, {"frequency_cm-1": 1055, "symmetry": "A2", "relative_intensity": null, "raman_active": false, "kinetic_energy": "H 62%, C 36%", "motion": "bends C₄H₆N₃ groups"}, {"frequency_cm-1": 1056, "symmetry": "A1", "relative_intensity": null, "raman_active": true, "kinetic_energy": "H 64%, C 34%", "motion": "bends C₄H₆N₃ groups"}, {"frequency_cm-1": 1056, "symmetry": "B1", "relative_intensity": null, "raman_active": true, "kinetic_energy": "H 63%, C 35%", "motion": "bends C₄H₆N₃ groups"}, {"frequency_cm-1": 1086, "symmetry": "B1", "relative_intensity": null, "raman_active": true, "kinetic_energy": "N 90%", "motion": "stretches Ag–N"}, {"frequency_cm-1": 1090, "symmetry": "E (⊥ c)", "relative_intensity": 3, "raman_active": true, "kinetic_energy": "N 89%", "motion": "stretches Ag–N"}, {"frequency_cm-1": 1091, "symmetry": "A1", "relative_intensity": null, "raman_active": true, "kinetic_energy": "N 90%", "motion": "stretches Ag–N"}, {"frequency_cm-1": 1111, "symmetry": "A2", "relative_intensity": null, "raman_active": false, "kinetic_energy": "N 76%, C 19%"}, {"frequency_cm-1": 1113, "symmetry": "E (⊥ c)", "relative_intensity": 0, "raman_active": true, "kinetic_energy": "N 76%, C 19%"}, {"frequency_cm-1": 1114, "symmetry": "B2 (∥ c)", "relative_intensity": 1, "raman_active": true, "kinetic_energy": "N 76%, C 19%"}, {"frequency_cm-1": 1124, "symmetry": "A1", "relative_intensity": null, "raman_active": true, "kinetic_energy": "N 93%", "motion": "stretches N–N"}, {"frequency_cm-1": 1125, "symmetry": "B1", "relative_intensity": null, "raman_active": true, "kinetic_energy": "N 93%", "motion": "stretches N–N"}, {"frequency_cm-1": 1126, "symmetry": "E (⊥ c)", "relative_intensity": 8, "raman_active": true, "kinetic_energy": "N 94%", "motion": "stretches N–N"}, {"frequency_cm-1": 1346, "symmetry": "B2 (∥ c)", "relative_intensity": 16, "raman_active": true, "kinetic_energy": "C 51%, N 32%, H 18%", "motion": "stretches C–N antisymmetrically"}, {"frequency_cm-1": 1347, "symmetry": "E (⊥ c)", "relative_intensity": 14, "raman_active": true, "kinetic_energy": "C 53%, N 34%", "motion": "stretches C–N antisymmetrically"}, {"frequency_cm-1": 1350, "symmetry": "A2", "relative_intensity": null, "raman_active": false, "kinetic_energy": "C 53%, N 37%", "motion": "stretches C–N antisymmetrically"}, {"frequency_cm-1": 1385, "symmetry": "B2 (∥ c)", "relative_intensity": 3, "raman_active": true, "kinetic_energy": "H 70%, C 23%", "motion": "bends C₄H₆N₃ groups"}, {"frequency_cm-1": 1385, "symmetry": "B1", "relative_intensity": null, "raman_active": true, "kinetic_energy": "H 78%, C 19%", "motion": "bends C₄H₆N₃ groups"}, {"frequency_cm-1": 1386, "symmetry": "E (⊥ c)", "relative_intensity": 0, "raman_active": true, "kinetic_energy": "H 75%, C 20%", "motion": "bends C₄H₆N₃ groups"}, {"frequency_cm-1": 1391, "symmetry": "E (⊥ c)", "relative_intensity": 0, "raman_active": true, "kinetic_energy": "H 79%, C 18%", "motion": "bends C₄H₆N₃ groups"}, {"frequency_cm-1": 1392, "symmetry": "A2", "relative_intensity": null, "raman_active": false, "kinetic_energy": "H 77%, C 18%", "motion": "bends C₄H₆N₃ groups"}, {"frequency_cm-1": 1399, "symmetry": "A1", "relative_intensity": null, "raman_active": true, "kinetic_energy": "H 80%, C 17%", "motion": "bends C₄H₆N₃ groups"}, {"frequency_cm-1": 1420, "symmetry": "E (⊥ c)", "relative_intensity": 100, "raman_active": true, "kinetic_energy": "H 53%, C 34%", "motion": "bends C₄H₆N₃ groups"}, {"frequency_cm-1": 1423, "symmetry": "A1", "relative_intensity": null, "raman_active": true, "kinetic_energy": "C 43%, H 43%"}, {"frequency_cm-1": 1432, "symmetry": "B1", "relative_intensity": null, "raman_active": true, "kinetic_energy": "H 56%, C 32%", "motion": "bends C₄H₆N₃ groups"}, {"frequency_cm-1": 1442, "symmetry": "A2", "relative_intensity": null, "raman_active": false, "kinetic_energy": "H 96%", "motion": "bends C₄H₆N₃ groups"}, {"frequency_cm-1": 1443, "symmetry": "A1", "relative_intensity": null, "raman_active": true, "kinetic_energy": "H 94%", "motion": "bends C₄H₆N₃ groups"}, {"frequency_cm-1": 1447, "symmetry": "E (⊥ c)", "relative_intensity": 3, "raman_active": true, "kinetic_energy": "H 93%", "motion": "bends C₄H₆N₃ groups"}, {"frequency_cm-1": 1448, "symmetry": "E (⊥ c)", "relative_intensity": 32, "raman_active": true, "kinetic_energy": "H 92%", "motion": "bends C₄H₆N₃ groups"}, {"frequency_cm-1": 1458, "symmetry": "B2 (∥ c)", "relative_intensity": 0, "raman_active": true, "kinetic_energy": "H 78%, C 17%", "motion": "bends C₄H₆N₃ groups"}, {"frequency_cm-1": 1460, "symmetry": "B2 (∥ c)", "relative_intensity": 9, "raman_active": true, "kinetic_energy": "H 95%", "motion": "bends C₄H₆N₃ groups"}, {"frequency_cm-1": 1463, "symmetry": "B1", "relative_intensity": null, "raman_active": true, "kinetic_energy": "H 96%", "motion": "bends C₄H₆N₃ groups"}, {"frequency_cm-1": 1465, "symmetry": "E (⊥ c)", "relative_intensity": 1, "raman_active": true, "kinetic_energy": "H 77%, C 18%", "motion": "bends C₄H₆N₃ groups"}, {"frequency_cm-1": 1465, "symmetry": "A2", "relative_intensity": null, "raman_active": false, "kinetic_energy": "H 69%, C 25%", "motion": "bends C₄H₆N₃ groups"}, {"frequency_cm-1": 1492, "symmetry": "E (⊥ c)", "relative_intensity": 3, "raman_active": true, "kinetic_energy": "C 71%, H 21%"}, {"frequency_cm-1": 1493, "symmetry": "B1", "relative_intensity": null, "raman_active": true, "kinetic_energy": "C 74%, H 19%", "motion": "stretches C–N symmetrically"}, {"frequency_cm-1": 1494, "symmetry": "A1", "relative_intensity": null, "raman_active": true, "kinetic_energy": "C 66%, H 28%"}, {"frequency_cm-1": 1499, "symmetry": "B2 (∥ c)", "relative_intensity": 27, "raman_active": true, "kinetic_energy": "C 61%, N 21%, H 17%", "motion": "stretches C–N"}, {"frequency_cm-1": 1500, "symmetry": "E (⊥ c)", "relative_intensity": 13, "raman_active": true, "kinetic_energy": "C 61%, H 20%, N 19%", "motion": "stretches C–N"}, {"frequency_cm-1": 1504, "symmetry": "A2", "relative_intensity": null, "raman_active": false, "kinetic_energy": "C 56%, H 25%, N 19%", "motion": "stretches C–N"}, {"frequency_cm-1": 1530, "symmetry": "E (⊥ c)", "relative_intensity": 16, "raman_active": true, "kinetic_energy": "C 52%, H 33%, N 15%", "motion": "stretches C–N"}, {"frequency_cm-1": 1533, "symmetry": "B1", "relative_intensity": null, "raman_active": true, "kinetic_energy": "C 52%, H 31%, N 17%", "motion": "stretches C–N"}, {"frequency_cm-1": 1536, "symmetry": "A1", "relative_intensity": null, "raman_active": true, "kinetic_energy": "C 51%, H 35%"}, {"frequency_cm-1": 3026, "symmetry": "A1", "relative_intensity": null, "raman_active": true, "kinetic_energy": "H 97%", "motion": "stretches C–H symmetrically"}, {"frequency_cm-1": 3026, "symmetry": "A2", "relative_intensity": null, "raman_active": false, "kinetic_energy": "H 97%", "motion": "stretches C–H symmetrically"}, {"frequency_cm-1": 3026, "symmetry": "E (⊥ c)", "relative_intensity": 15, "raman_active": true, "kinetic_energy": "H 97%", "motion": "stretches C–H symmetrically"}, {"frequency_cm-1": 3027, "symmetry": "E (⊥ c)", "relative_intensity": 2, "raman_active": true, "kinetic_energy": "H 97%", "motion": "stretches C–H symmetrically"}, {"frequency_cm-1": 3027, "symmetry": "B2 (∥ c)", "relative_intensity": 3, "raman_active": true, "kinetic_energy": "H 97%", "motion": "stretches C–H symmetrically"}, {"frequency_cm-1": 3028, "symmetry": "B1", "relative_intensity": null, "raman_active": true, "kinetic_energy": "H 97%", "motion": "stretches C–H symmetrically"}, {"frequency_cm-1": 3086, "symmetry": "E (⊥ c)", "relative_intensity": 5, "raman_active": true, "kinetic_energy": "H 91%", "motion": "stretches C–H antisymmetrically"}, {"frequency_cm-1": 3086, "symmetry": "E (⊥ c)", "relative_intensity": 0, "raman_active": true, "kinetic_energy": "H 91%", "motion": "stretches C–H antisymmetrically"}, {"frequency_cm-1": 3087, "symmetry": "A1", "relative_intensity": null, "raman_active": true, "kinetic_energy": "H 91%", "motion": "stretches C–H antisymmetrically"}, {"frequency_cm-1": 3087, "symmetry": "A2", "relative_intensity": null, "raman_active": false, "kinetic_energy": "H 91%", "motion": "stretches C–H antisymmetrically"}, {"frequency_cm-1": 3087, "symmetry": "B2 (∥ c)", "relative_intensity": 2, "raman_active": true, "kinetic_energy": "H 91%", "motion": "stretches C–H antisymmetrically"}, {"frequency_cm-1": 3087, "symmetry": "B1", "relative_intensity": null, "raman_active": true, "kinetic_energy": "H 91%", "motion": "stretches C–H antisymmetrically"}, {"frequency_cm-1": 3125, "symmetry": "A2", "relative_intensity": null, "raman_active": false, "kinetic_energy": "H 91%", "motion": "stretches C–H antisymmetrically"}, {"frequency_cm-1": 3125, "symmetry": "A1", "relative_intensity": null, "raman_active": true, "kinetic_energy": "H 91%", "motion": "stretches C–H antisymmetrically"}, {"frequency_cm-1": 3126, "symmetry": "E (⊥ c)", "relative_intensity": 0, "raman_active": true, "kinetic_energy": "H 91%", "motion": "stretches C–H antisymmetrically"}, {"frequency_cm-1": 3126, "symmetry": "E (⊥ c)", "relative_intensity": 5, "raman_active": true, "kinetic_energy": "H 91%", "motion": "stretches C–H antisymmetrically"}, {"frequency_cm-1": 3128, "symmetry": "B2 (∥ c)", "relative_intensity": 0, "raman_active": true, "kinetic_energy": "H 91%", "motion": "stretches C–H antisymmetrically"}, {"frequency_cm-1": 3128, "symmetry": "B1", "relative_intensity": null, "raman_active": true, "kinetic_energy": "H 91%", "motion": "stretches C–H antisymmetrically"}]}, "ground_state": {"method": "r²SCAN+rVV10", "program": "dft", "energy_above_hull_meV_per_atom": 179, "magnetic_order": "none"}, "notes_on_the_results": {"notes": ["The Born charges, as means over directions and each element's atoms, are 0.98 for Ag, 0.24 for C, −0.71 for N and 0.03 for H. A line's dipole needn't follow from the mean Born charges, since their principal values run from 0.50 to 1.26 for Ag, from −0.14 to 0.85 for C and from −1.55 to −0.28 for N.", "The polar mode at 24 cm⁻¹ is so soft that a small error in the forces would move it far.", "The lowest vibration at Γ, at 14 cm⁻¹, is too near zero to tell whether the crystal would distort.", "The remaining notes are on the crystal's structure and ground state.", "Its volume ends 7% smaller than in the measured structure from which it began.", "Learned potentials relaxed some other structures of this formula and put them higher, and DFT didn't calculate them, so one may still be lower."]}, "run_times": {"this_property": ["r²SCAN+rVV10 finite-difference Γ-point phonons with their ground state (56 atoms, 24 k-points): 6.7 min on 16 vCPUs (Intel Xeon).", "r²SCAN DFPT permittivity and Born charges with their ground state (56 atoms, 24 k-points, further k-points of its own for the field's response): 17 s on 16 vCPUs (AMD EPYC).", "Together these used 1.9 vCPU-hours."]}}